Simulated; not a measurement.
{"material": "amorphous Si₀.₉Dy₀.₁O₁.₁₉N₀.₅₁ on 4H-SiC", "family": "amorphous insulators on GaN and silicon carbide", "design": {"channel": "4H-SiC", "host": "Si", "guest": "Dy", "share": 0.1, "nitrogen": 0.3}, "what": "one periodic stack of amorphous Si₀.₉Dy₀.₁O₁.₁₉N₀.₅₁ and 4H-SiC(0001), with two interfaces", "formula": "Dy4C120H24N24O56Si157", "method": "Quenched from the melt with the learned potential PET-MAD, and partly relaxed in r²SCAN (our DFT code) with the channel's inner planes held. The barriers use this stack's line-up, HSE06 edges for the channel, and dielectric-dependent PBE0 edges for the vibrating glass. The channel is two mirrored halves, whose backs are capped with hydrogen and face each other across a gap.", "check_against_measurements": {"summary": "Barriers for holes were compared with 18 photoemission values from three groups, mostly of simple oxides on GaN. A change of insulator within one group's values was 0.63 eV off, against 1.03 eV for predicting no change, but among the metal oxides alone it was hardly better than predicting no change. Barriers for electrons failed the same check (1.6 eV off, no better than no change), and oxynitrides, the interface's own dipole and the other properties are unchecked.", "properties": {"barrier for holes": {"bar": "missed, with an error in a change of 0.63 eV, where 0.5 was allowed and predicting no change gives 1.03", "least_change_taken_as_resolved": "0.65 eV"}}, "failed": {"barrier for electrons": "an error in a change of 1.63 eV, against a bar of 0.50 and 1.60 for predicting no change"}}, "known_limit": "Against 12 measured cases on GaN and SiC, ten of this method's conduction edges were within about 0.8 eV, as often high as low. MgO's was about 3 eV too low, and that of an oxide of Al and Ti 1.5 eV too high. So a change in the barrier for electrons between insulators was no better than predicting none. Where our DFT code holds a lanthanide's 4f shell in the core, it uses pslibrary's PAW files with an added f projector. That projector was set by agreement with VASP, so a repeat in VASP isn't wholly independent.", "caveats": ["The learned potential treated Dy as Y. DFT has Dy with its 4f shell in the core, so the edges leave out any 4f levels.", "By our own rule, a cell is partly crystallised if its cations' strongest Bragg peak is over half a perfect crystal's. Glassy ones have 0.15 to 0.4 of it, and some lie between.", "The hybrid's gaps of these glasses can miss those of real films by about 2 eV either way. Silica's is 9.9 eV against a measured 8.9 (Afanas'ev and Stesmans, 2000), and MgO's barriers on GaN are 2.3 eV for holes and 0.1 for electrons, against a measured 1.2 and 2.8 (Supardan and colleagues, 2019)."], "against_photoemission": "This very pair wasn't compared. In the check's SiO₂ on 4H-SiC, the insulator's conduction edge over the channel's valence edge is 0.13 eV above one group's measured value, and the barrier for holes is 0.88 eV above one group's measured value. Nitrogen moves the valence edge, and this design may miss by another amount.", "quench_ps": 13.8, "partly_crystallised": false, "strongest_bragg_peak_of_the_cations": 0.202, "barriers_ev": {"electrons": 1.799, "holes": 1.916}, "r2scan_gap_at_one_k_point_ev": 1.989, "largest_force_left_ev_angstrom": 0.059, "structure_from_learned_potential": {"lattice_angstrom": [[9.228, 5.328, 0.0], [-9.228, 5.328, 0.0], [0.0, 0.0, 44.803]], "sites_fractional": [["Si", 0.0034, 0.5025, 0.6138], ["Si", 0.173, 0.8393, 0.6165], ["Si", 0.9938, 0.9976, 0.6102], ["Si", 0.1653, 0.3322, 0.6116], ["Si", 0.3389, 0.6691, 0.6141], ["Si", 0.3266, 0.1666, 0.6105], ["Si", 0.5025, 0.5025, 0.6119], ["Si", 0.6673, 0.8319, 0.6107], ["Si", 0.4992, 0.0078, 0.6127], ["Si", 0.6713, 0.3357, 0.6101], ["Si", 0.8392, 0.6641, 0.6137], ["Si", 0.8275, 0.1642, 0.6096], ["C", 0.1707, 0.6702, 0.6003], ["C", 0.3326, 0.0015, 0.5978], ["C", 0.1618, 0.1664, 0.5963], ["C", 0.3337, 0.5005, 0.5984], ["C", 0.502, 0.8377, 0.5993], ["C", 0.5005, 0.3346, 0.5988], ["C", 0.6701, 0.6671, 0.598], ["C", 0.829, 0.9978, 0.5966], ["C", 0.6642, 0.1673, 0.5959], ["C", 0.8376, 0.5001, 0.5973], ["C", 0.0036, 0.8342, 0.5992], ["C", 0.999, 0.3338, 0.5987], ["Si", 0.1674, 0.6678, 0.5569], ["Si", 0.3326, 0.9995, 0.5559], ["Si", 0.1658, 0.1664, 0.5549], ["Si", 0.3331, 0.5002, 0.5559], ["Si", 0.5001, 0.8342, 0.5561], ["Si", 0.5001, 0.3337, 0.5557], ["Si", 0.6676, 0.6668, 0.5557], ["Si", 0.8321, 0.999, 0.5547], ["Si", 0.6657, 0.1665, 0.5547], ["Si", 0.8347, 0.5003, 0.5555], ["Si", 0.0015, 0.8332, 0.5565], ["Si", 1.0, 0.3341, 0.5559], ["C", 0.1667, 0.5, 0.5415], ["C", 0.3333, 0.8333, 0.5415], ["C", 0.1667, 1.0, 0.5415], ["C", 0.3333, 0.3333, 0.5415], ["C", 0.5, 0.6667, 0.5415], ["C", 0.5, 0.1667, 0.5415], ["C", 0.6667, 0.5, 0.5415], ["C", 0.8333, 0.8333, 0.5415], ["C", 0.6667, 1.0, 0.5415], ["C", 0.8333, 0.3333, 0.5415], ["C", 0.0, 0.6667, 0.5415], ["C", 0.0, 0.1667, 0.5415], ["Si", 0.1667, 0.5, 0.4993], ["Si", 0.3333, 0.8333, 0.4993], ["Si", 0.1667, 1.0, 0.4993], ["Si", 0.3333, 0.3333, 0.4993], ["Si", 0.5, 0.6667, 0.4993], ["Si", 0.5, 0.1667, 0.4993], ["Si", 0.6667, 0.5, 0.4993], ["Si", 0.8333, 0.8333, 0.4993], ["Si", 0.6667, 1.0, 0.4993], ["Si", 0.8333, 0.3333, 0.4993], ["Si", 0.0, 0.6667, 0.4993], ["Si", 0.0, 0.1667, 0.4993], ["C", 0.1667, 0.6667, 0.4852], ["C", 0.3333, 0.0, 0.4852], ["C", 0.1667, 0.1667, 0.4852], ["C", 0.3333, 0.5, 0.4852], ["C", 0.5, 0.8333, 0.4852], ["C", 0.5, 0.3333, 0.4852], ["C", 0.6667, 0.6667, 0.4852], ["C", 0.8333, 0.0, 0.4852], ["C", 0.6667, 0.1667, 0.4852], ["C", 0.8333, 0.5, 0.4852], ["C", 0.0, 0.8333, 0.4852], ["C", 0.0, 0.3333, 0.4852], ["Si", 0.1667, 0.6667, 0.4431], ["Si", 0.3333, 0.0, 0.4431], ["Si", 0.1667, 0.1667, 0.4431], ["Si", 0.3333, 0.5, 0.4431], ["Si", 0.5, 0.8333, 0.4431], ["Si", 0.5, 0.3333, 0.4431], ["Si", 0.6667, 0.6667, 0.4431], ["Si", 0.8333, 0.0, 0.4431], ["Si", 0.6667, 0.1667, 0.4431], ["Si", 0.8333, 0.5, 0.4431], ["Si", 0.0, 0.8333, 0.4431], ["Si", 0.0, 0.3333, 0.4431], ["C", 1.0, 0.5, 0.4291], ["C", 0.1667, 0.8333, 0.4291], ["C", 0.0, 0.0, 0.4291], ["C", 0.1667, 0.3333, 0.4291], ["C", 0.3333, 0.6667, 0.4291], ["C", 0.3333, 0.1667, 0.4291], ["C", 0.5, 0.5, 0.4291], ["C", 0.6667, 0.8333, 0.4291], ["C", 0.5, 1.0, 0.4291], ["C", 0.6667, 0.3333, 0.4291], ["C", 0.8333, 0.6667, 0.4291], ["C", 0.8333, 0.1667, 0.4291], ["Si", 1.0, 0.5, 0.3869], ["Si", 0.1667, 0.8333, 0.3869], ["Si", 0.0, 0.0, 0.3869], ["Si", 0.1667, 0.3333, 0.3869], ["Si", 0.3333, 0.6667, 0.3869], ["Si", 0.3333, 0.1667, 0.3869], ["Si", 0.5, 0.5, 0.3869], ["Si", 0.6667, 0.8333, 0.3869], ["Si", 0.5, 1.0, 0.3869], ["Si", 0.6667, 0.3333, 0.3869], ["Si", 0.8333, 0.6667, 0.3869], ["Si", 0.8333, 0.1667, 0.3869], ["C", 0.1667, 0.6667, 0.3728], ["C", 0.3333, 0.0, 0.3728], ["C", 0.1667, 0.1667, 0.3728], ["C", 0.3333, 0.5, 0.3728], ["C", 0.5, 0.8333, 0.3728], ["C", 0.5, 0.3333, 0.3728], ["C", 0.6667, 0.6667, 0.3728], ["C", 0.8333, 0.0, 0.3728], ["C", 0.6667, 0.1667, 0.3728], ["C", 0.8333, 0.5, 0.3728], ["C", 0.0, 0.8333, 0.3728], ["C", 0.0, 0.3333, 0.3728], ["H", 0.1667, 0.6667, 0.3489], ["H", 0.3333, 0.0, 0.3489], ["H", 0.1667, 0.1667, 0.3489], ["H", 0.3333, 0.5, 0.3489], ["H", 0.5, 0.8333, 0.3489], ["H", 0.5, 0.3333, 0.3489], ["H", 0.6667, 0.6667, 0.3489], ["H", 0.8333, 0.0, 0.3489], ["H", 0.6667, 0.1667, 0.3489], ["H", 0.8333, 0.5, 0.3489], ["H", 0.0, 0.8333, 0.3489], ["H", 0.0, 0.3333, 0.3489], ["Si", 0.9998, 0.501, 0.9997], ["Si", 0.1675, 0.8409, 0.9997], ["Si", 0.9972, 0.0017, 0.0016], ["Si", 0.1591, 0.3333, 0.9988], ["Si", 0.3413, 0.6746, 0.9992], ["Si", 0.3313, 0.1706, 0.0008], ["Si", 0.4971, 0.4928, 0.9972], ["Si", 0.6682, 0.8387, 0.0017], ["Si", 0.5052, 0.0061, 0.0029], ["Si", 0.6696, 0.3371, 0.0012], ["Si", 0.8322, 0.6729, 0.9998], ["Si", 0.8346, 0.1722, 0.999], ["C", 0.1692, 0.6712, 0.0116], ["C", 0.335, 0.0043, 0.0141], ["C", 0.1643, 0.1698, 0.0143], ["C", 0.3326, 0.5001, 0.0113], ["C", 0.5019, 0.8371, 0.0155], ["C", 0.5008, 0.3339, 0.014], ["C", 0.6614, 0.6649, 0.0129], ["C", 0.834, 0.0058, 0.0149], ["C", 0.6713, 0.1731, 0.015], ["C", 0.8351, 0.5062, 0.0132], ["C", 0.9995, 0.8349, 0.0149], ["C", 0.998, 0.3357, 0.0144], ["Si", 0.1671, 0.6675, 0.0554], ["Si", 0.3333, 0.0007, 0.0564], ["Si", 0.1659, 0.1674, 0.0563], ["Si", 0.3335, 0.4999, 0.0552], ["Si", 0.5002, 0.8335, 0.0569], ["Si", 0.5, 0.3335, 0.0563], ["Si", 0.6651, 0.6657, 0.0557], ["Si", 0.8338, 0.0017, 0.0566], ["Si", 0.6682, 0.1681, 0.0568], ["Si", 0.834, 0.5015, 0.056], ["Si", 0.9998, 0.8333, 0.0565], ["Si", 0.9992, 0.3329, 0.0563], ["C", 0.1667, 0.5, 0.0701], ["C", 0.3333, 0.8333, 0.0701], ["C", 0.1667, 1.0, 0.0701], ["C", 0.3333, 0.3333, 0.0701], ["C", 0.5, 0.6667, 0.0701], ["C", 0.5, 0.1667, 0.0701], ["C", 0.6667, 0.5, 0.0701], ["C", 0.8333, 0.8333, 0.0701], ["C", 0.6667, 1.0, 0.0701], ["C", 0.8333, 0.3333, 0.0701], ["C", 0.0, 0.6667, 0.0701], ["C", 0.0, 0.1667, 0.0701], ["Si", 0.1667, 0.5, 0.1124], ["Si", 0.3333, 0.8333, 0.1124], ["Si", 0.1667, 1.0, 0.1124], ["Si", 0.3333, 0.3333, 0.1124], ["Si", 0.5, 0.6667, 0.1124], ["Si", 0.5, 0.1667, 0.1124], ["Si", 0.6667, 0.5, 0.1124], ["Si", 0.8333, 0.8333, 0.1124], ["Si", 0.6667, 1.0, 0.1124], ["Si", 0.8333, 0.3333, 0.1124], ["Si", 0.0, 0.6667, 0.1124], ["Si", 0.0, 0.1667, 0.1124], ["C", 0.1667, 0.6667, 0.1265], ["C", 0.3333, 0.0, 0.1265], ["C", 0.1667, 0.1667, 0.1265], ["C", 0.3333, 0.5, 0.1265], ["C", 0.5, 0.8333, 0.1265], ["C", 0.5, 0.3333, 0.1265], ["C", 0.6667, 0.6667, 0.1265], ["C", 0.8333, 0.0, 0.1265], ["C", 0.6667, 0.1667, 0.1265], ["C", 0.8333, 0.5, 0.1265], ["C", 0.0, 0.8333, 0.1265], ["C", 0.0, 0.3333, 0.1265], ["Si", 0.1667, 0.6667, 0.1686], ["Si", 0.3333, 0.0, 0.1686], ["Si", 0.1667, 0.1667, 0.1686], ["Si", 0.3333, 0.5, 0.1686], ["Si", 0.5, 0.8333, 0.1686], ["Si", 0.5, 0.3333, 0.1686], ["Si", 0.6667, 0.6667, 0.1686], ["Si", 0.8333, 0.0, 0.1686], ["Si", 0.6667, 0.1667, 0.1686], ["Si", 0.8333, 0.5, 0.1686], ["Si", 0.0, 0.8333, 0.1686], ["Si", 0.0, 0.3333, 0.1686], ["C", 1.0, 0.5, 0.1825], ["C", 0.1667, 0.8333, 0.1825], ["C", 0.0, 0.0, 0.1825], ["C", 0.1667, 0.3333, 0.1825], ["C", 0.3333, 0.6667, 0.1825], ["C", 0.3333, 0.1667, 0.1825], ["C", 0.5, 0.5, 0.1825], ["C", 0.6667, 0.8333, 0.1825], ["C", 0.5, 1.0, 0.1825], ["C", 0.6667, 0.3333, 0.1825], ["C", 0.8333, 0.6667, 0.1825], ["C", 0.8333, 0.1667, 0.1825], ["Si", 1.0, 0.5, 0.2248], ["Si", 0.1667, 0.8333, 0.2248], ["Si", 0.0, 0.0, 0.2248], ["Si", 0.1667, 0.3333, 0.2248], ["Si", 0.3333, 0.6667, 0.2248], ["Si", 0.3333, 0.1667, 0.2248], ["Si", 0.5, 0.5, 0.2248], ["Si", 0.6667, 0.8333, 0.2248], ["Si", 0.5, 1.0, 0.2248], ["Si", 0.6667, 0.3333, 0.2248], ["Si", 0.8333, 0.6667, 0.2248], ["Si", 0.8333, 0.1667, 0.2248], ["C", 0.1667, 0.6667, 0.2389], ["C", 0.3333, 0.0, 0.2389], ["C", 0.1667, 0.1667, 0.2389], ["C", 0.3333, 0.5, 0.2389], ["C", 0.5, 0.8333, 0.2389], ["C", 0.5, 0.3333, 0.2389], ["C", 0.6667, 0.6667, 0.2389], ["C", 0.8333, 0.0, 0.2389], ["C", 0.6667, 0.1667, 0.2389], ["C", 0.8333, 0.5, 0.2389], ["C", 0.0, 0.8333, 0.2389], ["C", 0.0, 0.3333, 0.2389], ["H", 0.1667, 0.6667, 0.2628], ["H", 0.3333, 0.0, 0.2628], ["H", 0.1667, 0.1667, 0.2628], ["H", 0.3333, 0.5, 0.2628], ["H", 0.5, 0.8333, 0.2628], ["H", 0.5, 0.3333, 0.2628], ["H", 0.6667, 0.6667, 0.2628], ["H", 0.8333, 0.0, 0.2628], ["H", 0.6667, 0.1667, 0.2628], ["H", 0.8333, 0.5, 0.2628], ["H", 0.0, 0.8333, 0.2628], ["H", 0.0, 0.3333, 0.2628], ["N", 0.2073, 0.8591, 0.6552], ["Si", 0.4984, 0.6483, 0.6662], ["O", 0.7154, 0.7567, 0.8566], ["N", 0.7332, 0.2329, 0.6977], ["O", 0.4974, 0.8123, 0.8636], ["O", 0.7836, 0.0085, 0.8773], ["Si", 0.1423, 0.1553, 0.6607], ["O", 0.811, 0.8313, 0.9138], ["N", 0.8284, 0.1772, 0.9573], ["N", 0.9932, 0.9855, 0.963], ["Si", 0.8451, 0.4908, 0.8169], ["N", 0.5049, 0.2387, 0.9172], ["Si", 0.1644, 0.5462, 0.8307], ["O", 0.0971, 0.1779, 0.7928], ["O", 0.6803, 0.3447, 0.8195], ["Si", 0.3923, 0.1925, 0.7296], ["Si", 0.8004, 0.1434, 0.7163], ["O", 0.6718, 0.8185, 0.6506], ["Si", 0.6036, 0.9647, 0.8814], ["Si", 0.9922, 0.7312, 0.8592], ["Si", 0.4033, 0.645, 0.8738], ["O", 0.8489, 0.529, 0.7815], ["O", 0.793, 0.3468, 0.9074], ["O", 0.7927, 0.1451, 0.6454], ["O", 0.3965, 0.2785, 0.8005], ["O", 0.0151, 0.5073, 0.6507], ["O", 0.1607, 0.3087, 0.6484], ["N", 0.8916, 0.8223, 0.8035], ["O", 0.6148, 0.812, 0.8061], ["Si", 0.3913, 0.6651, 0.7289], ["O", 0.1519, 0.0309, 0.9154], ["N", 0.0543, 0.4129, 0.9088], ["N", 0.9713, 0.5046, 0.7297], ["N", 0.9975, 0.8959, 0.8691], ["O", 0.127, 0.3287, 0.9625], ["O", 0.1918, 0.1945, 0.867], ["Si", 0.8312, 0.8432, 0.9495], ["Si", 0.7493, 0.6909, 0.8256], ["Si", 0.1643, 0.0373, 0.8795], ["O", 0.9538, 0.7303, 0.732], ["N", 0.3063, 0.1684, 0.9626], ["O", 0.9318, 0.9657, 0.7427], ["Si", 0.1571, 0.0112, 0.9502], ["N", 0.231, 0.1592, 0.7476], ["Si", 0.6685, 0.0058, 0.9493], ["O", 0.6785, 0.5261, 0.6971], ["O", 0.4367, 0.6598, 0.7633], ["O", 0.3423, 0.3501, 0.9103], ["Si", 0.0717, 0.1309, 0.7301], ["Si", 0.6742, 0.1763, 0.6629], ["O", 0.4677, 0.1124, 0.7485], ["Si", 0.0488, 0.2961, 0.8028], ["Si", 0.0009, 0.3481, 0.9441], ["Si", 0.8505, 0.7964, 0.728], ["O", 0.8866, 0.183, 0.8151], ["N", 0.4822, 0.3121, 0.8592], ["Si", 0.5047, 0.9808, 0.7481], ["N", 0.982, 0.4726, 0.8316], ["Dy", 0.8171, 0.978, 0.7877], ["O", 0.194, 0.0052, 0.7995], ["N", 0.5022, 0.6365, 0.7042], ["Si", 0.0692, 0.4234, 0.7385], ["Si", 0.5388, 0.3697, 0.8226], ["O", 0.4871, 0.4526, 0.9606], ["Si", 0.8281, 0.9253, 0.6707], ["Si", 0.35, 0.3424, 0.8739], ["Si", 0.6705, 0.3019, 0.9303], ["Si", 0.0653, 0.838, 0.8021], ["Si", 0.5815, 0.5429, 0.7206], ["N", 0.6928, 0.8666, 0.9636], ["O", 0.5117, 0.5224, 0.6485], ["N", 0.9804, 0.2315, 0.7311], ["O", 0.0801, 0.4107, 0.7758], ["O", 0.0236, 0.6542, 0.8873], ["O", 0.4205, 0.8389, 0.7245], ["O", 0.3761, 0.7007, 0.9635], ["N", 0.2257, 0.5363, 0.7207], ["O", 0.5368, 0.0145, 0.9671], ["O", 0.696, 0.681, 0.7436], ["Dy", 0.1889, 0.6596, 0.6799], ["O", 0.0962, 0.744, 0.7769], ["O", 0.249, 0.7261, 0.9178], ["O", 0.4798, 0.3724, 0.7325], ["O", 0.1159, 0.789, 0.8334], ["O", 0.6855, 0.049, 0.7452], ["O", 0.8236, 0.6958, 0.9633], ["O", 0.8459, 0.8176, 0.6929], ["O", 0.7912, 0.0158, 0.6945], ["O", 0.8482, 0.6466, 0.6485], ["O", 0.3096, 0.6685, 0.8137], ["O", 0.1714, 0.874, 0.9635], ["Si", 0.4092, 0.3072, 0.9382], ["O", 0.4279, 0.6394, 0.9092], ["Si", 0.9685, 0.6192, 0.7552], ["Si", 0.1231, 0.5879, 0.8991], ["N", 0.836, 0.6087, 0.8421], ["O", 0.2274, 0.6052, 0.8669], ["O", 0.3663, 0.1001, 0.6989], ["O", 0.9917, 0.4771, 0.9634], ["N", 0.5603, 0.9218, 0.9186], ["Si", 0.3395, 0.0319, 0.6648], ["Dy", 0.8595, 0.2742, 0.8653], ["Dy", 0.8335, 0.4854, 0.6835], ["O", 0.6778, 0.3446, 0.9644], ["O", 0.1658, 0.3927, 0.8286], ["O", 0.3148, 0.0342, 0.8746], ["O", 0.5986, 0.5421, 0.815], ["N", 0.6065, 0.1173, 0.8709], ["N", 0.2936, 0.1513, 0.6484], ["Si", 0.4063, 0.7549, 0.9292], ["O", 0.4616, 0.9074, 0.781], ["N", 0.3661, 0.6716, 0.6523], ["Si", 0.4551, 0.7582, 0.7926], ["O", 0.1207, 0.1343, 0.6962], ["Si", 0.4836, 0.1703, 0.8786], ["Si", 0.8312, 0.8776, 0.8789], ["Si", 0.2404, 0.1615, 0.7859], ["N", 0.5027, 0.0464, 0.6516], ["N", 0.978, 0.0131, 0.6484], ["O", 0.3965, 0.5023, 0.8605], ["O", 0.689, 0.3267, 0.647]]}, "structure_after_r2scan": {"lattice_angstrom": [[9.228, 5.328, 0.0], [-9.228, 5.328, 0.0], [0.0, 0.0, 44.803]], "sites_fractional": [["Si", 0.0026, 0.5003, 0.6134], ["Si", 0.172, 0.836, 0.6159], ["Si", 0.9929, 0.9951, 0.6102], ["Si", 0.1646, 0.3294, 0.6114], ["Si", 0.3382, 0.6663, 0.6137], ["Si", 0.326, 0.1642, 0.6105], ["Si", 0.5018, 0.5004, 0.6113], ["Si", 0.6667, 0.8297, 0.6106], ["Si", 0.4989, 0.0057, 0.6123], ["Si", 0.6712, 0.3339, 0.6103], ["Si", 0.8382, 0.6615, 0.6136], ["Si", 0.8271, 0.1624, 0.6096], ["C", 0.17, 0.6676, 0.6], ["C", 0.3322, 0.9997, 0.5976], ["C", 0.1614, 0.1642, 0.5962], ["C", 0.3327, 0.4978, 0.5981], ["C", 0.5015, 0.8358, 0.5992], ["C", 0.5002, 0.3324, 0.5989], ["C", 0.6694, 0.6653, 0.5978], ["C", 0.8286, 0.9962, 0.5966], ["C", 0.6643, 0.166, 0.5959], ["C", 0.8367, 0.4982, 0.5972], ["C", 0.0025, 0.832, 0.5991], ["C", 0.9986, 0.3315, 0.5987], ["Si", 0.1673, 0.6673, 0.5568], ["Si", 0.3326, 0.9993, 0.5558], ["Si", 0.1655, 0.1659, 0.5549], ["Si", 0.3328, 0.4996, 0.5558], ["Si", 0.5001, 0.8341, 0.5561], ["Si", 0.5001, 0.3332, 0.5558], ["Si", 0.6677, 0.6665, 0.5557], ["Si", 0.832, 0.9987, 0.5548], ["Si", 0.6657, 0.1664, 0.5547], ["Si", 0.8345, 0.4999, 0.5556], ["Si", 0.0012, 0.8328, 0.5564], ["Si", 0.9997, 0.3335, 0.5559], ["C", 0.1667, 0.5, 0.5415], ["C", 0.3333, 0.8333, 0.5415], ["C", 0.1667, 1.0, 0.5415], ["C", 0.3333, 0.3333, 0.5415], ["C", 0.5, 0.6667, 0.5415], ["C", 0.5, 0.1667, 0.5415], ["C", 0.6667, 0.5, 0.5415], ["C", 0.8333, 0.8333, 0.5415], ["C", 0.6667, 1.0, 0.5415], ["C", 0.8333, 0.3333, 0.5415], ["C", 0.0, 0.6667, 0.5415], ["C", 0.0, 0.1667, 0.5415], ["Si", 0.1667, 0.5, 0.4993], ["Si", 0.3333, 0.8333, 0.4993], ["Si", 0.1667, 1.0, 0.4993], ["Si", 0.3333, 0.3333, 0.4993], ["Si", 0.5, 0.6667, 0.4993], ["Si", 0.5, 0.1667, 0.4993], ["Si", 0.6667, 0.5, 0.4993], ["Si", 0.8333, 0.8333, 0.4993], ["Si", 0.6667, 1.0, 0.4993], ["Si", 0.8333, 0.3333, 0.4993], ["Si", 0.0, 0.6667, 0.4993], ["Si", 0.0, 0.1667, 0.4993], ["C", 0.1667, 0.6667, 0.4852], ["C", 0.3333, 0.0, 0.4852], ["C", 0.1667, 0.1667, 0.4852], ["C", 0.3333, 0.5, 0.4852], ["C", 0.5, 0.8333, 0.4852], ["C", 0.5, 0.3333, 0.4852], ["C", 0.6667, 0.6667, 0.4852], ["C", 0.8333, 0.0, 0.4852], ["C", 0.6667, 0.1667, 0.4852], ["C", 0.8333, 0.5, 0.4852], ["C", 0.0, 0.8333, 0.4852], ["C", 0.0, 0.3333, 0.4852], ["Si", 0.1667, 0.6667, 0.4431], ["Si", 0.3333, 0.0, 0.4431], ["Si", 0.1667, 0.1667, 0.4431], ["Si", 0.3333, 0.5, 0.4431], ["Si", 0.5, 0.8333, 0.4431], ["Si", 0.5, 0.3333, 0.4431], ["Si", 0.6667, 0.6667, 0.4431], ["Si", 0.8333, 0.0, 0.4431], ["Si", 0.6667, 0.1667, 0.4431], ["Si", 0.8333, 0.5, 0.4431], ["Si", 0.0, 0.8333, 0.4431], ["Si", 0.0, 0.3333, 0.4431], ["C", 1.0, 0.5, 0.4291], ["C", 0.1667, 0.8333, 0.4291], ["C", 0.0, 0.0, 0.4291], ["C", 0.1667, 0.3333, 0.4291], ["C", 0.3333, 0.6667, 0.4291], ["C", 0.3333, 0.1667, 0.4291], ["C", 0.5, 0.5, 0.4291], ["C", 0.6667, 0.8333, 0.4291], ["C", 0.5, 1.0, 0.4291], ["C", 0.6667, 0.3333, 0.4291], ["C", 0.8333, 0.6667, 0.4291], ["C", 0.8333, 0.1667, 0.4291], ["Si", 1.0, 0.5, 0.3869], ["Si", 0.1667, 0.8333, 0.3869], ["Si", 0.0, 0.0, 0.3869], ["Si", 0.1667, 0.3333, 0.3869], ["Si", 0.3333, 0.6667, 0.3869], ["Si", 0.3333, 0.1667, 0.3869], ["Si", 0.5, 0.5, 0.3869], ["Si", 0.6667, 0.8333, 0.3869], ["Si", 0.5, 1.0, 0.3869], ["Si", 0.6667, 0.3333, 0.3869], ["Si", 0.8333, 0.6667, 0.3869], ["Si", 0.8333, 0.1667, 0.3869], ["C", 0.1667, 0.6667, 0.3728], ["C", 0.3333, 0.0, 0.3728], ["C", 0.1667, 0.1667, 0.3728], ["C", 0.3333, 0.5, 0.3728], ["C", 0.5, 0.8333, 0.3728], ["C", 0.5, 0.3333, 0.3728], ["C", 0.6667, 0.6667, 0.3728], ["C", 0.8333, 0.0, 0.3728], ["C", 0.6667, 0.1667, 0.3728], ["C", 0.8333, 0.5, 0.3728], ["C", 0.0, 0.8333, 0.3728], ["C", 0.0, 0.3333, 0.3728], ["H", 0.1667, 0.6667, 0.3489], ["H", 0.3333, 0.0, 0.3489], ["H", 0.1667, 0.1667, 0.3489], ["H", 0.3333, 0.5, 0.3489], ["H", 0.5, 0.8333, 0.3489], ["H", 0.5, 0.3333, 0.3489], ["H", 0.6667, 0.6667, 0.3489], ["H", 0.8333, 0.0, 0.3489], ["H", 0.6667, 0.1667, 0.3489], ["H", 0.8333, 0.5, 0.3489], ["H", 0.0, 0.8333, 0.3489], ["H", 0.0, 0.3333, 0.3489], ["Si", 0.9997, 0.4989, 0.9993], ["Si", 0.1668, 0.8382, 0.9996], ["Si", 0.9971, 0.9998, 0.0012], ["Si", 0.1594, 0.3319, 0.9988], ["Si", 0.3411, 0.6724, 0.999], ["Si", 0.3307, 0.1681, 0.0005], ["Si", 0.4962, 0.4904, 0.997], ["Si", 0.668, 0.8362, 0.0014], ["Si", 0.5046, 0.0037, 0.0025], ["Si", 0.6693, 0.3355, 0.0007], ["Si", 0.832, 0.6707, 0.9997], ["Si", 0.834, 0.1698, 0.9987], ["C", 0.1689, 0.6692, 0.0114], ["C", 0.3348, 0.0021, 0.0139], ["C", 0.1642, 0.1684, 0.0142], ["C", 0.3326, 0.4987, 0.0114], ["C", 0.5016, 0.8351, 0.0153], ["C", 0.5005, 0.3319, 0.0138], ["C", 0.6611, 0.6627, 0.0128], ["C", 0.8338, 0.004, 0.0148], ["C", 0.6705, 0.1715, 0.0147], ["C", 0.8352, 0.5044, 0.0129], ["C", 0.9993, 0.8332, 0.0149], ["C", 0.9978, 0.3339, 0.0144], ["Si", 0.167, 0.6672, 0.0553], ["Si", 0.3334, 0.0004, 0.0562], ["Si", 0.1657, 0.167, 0.0562], ["Si", 0.3334, 0.4995, 0.0551], ["Si", 0.5002, 0.8332, 0.0568], ["Si", 0.4999, 0.333, 0.0561], ["Si", 0.6647, 0.6651, 0.0556], ["Si", 0.8339, 0.0016, 0.0565], ["Si", 0.6681, 0.1679, 0.0565], ["Si", 0.834, 0.5012, 0.0558], ["Si", 0.9997, 0.8329, 0.0564], ["Si", 0.9989, 0.3324, 0.0562], ["C", 0.1667, 0.5, 0.0701], ["C", 0.3333, 0.8333, 0.0701], ["C", 0.1667, 1.0, 0.0701], ["C", 0.3333, 0.3333, 0.0701], ["C", 0.5, 0.6667, 0.0701], ["C", 0.5, 0.1667, 0.0701], ["C", 0.6667, 0.5, 0.0701], ["C", 0.8333, 0.8333, 0.0701], ["C", 0.6667, 1.0, 0.0701], ["C", 0.8333, 0.3333, 0.0701], ["C", 0.0, 0.6667, 0.0701], ["C", 0.0, 0.1667, 0.0701], ["Si", 0.1667, 0.5, 0.1124], ["Si", 0.3333, 0.8333, 0.1124], ["Si", 0.1667, 1.0, 0.1124], ["Si", 0.3333, 0.3333, 0.1124], ["Si", 0.5, 0.6667, 0.1124], ["Si", 0.5, 0.1667, 0.1124], ["Si", 0.6667, 0.5, 0.1124], ["Si", 0.8333, 0.8333, 0.1124], ["Si", 0.6667, 1.0, 0.1124], ["Si", 0.8333, 0.3333, 0.1124], ["Si", 0.0, 0.6667, 0.1124], ["Si", 0.0, 0.1667, 0.1124], ["C", 0.1667, 0.6667, 0.1265], ["C", 0.3333, 0.0, 0.1265], ["C", 0.1667, 0.1667, 0.1265], ["C", 0.3333, 0.5, 0.1265], ["C", 0.5, 0.8333, 0.1265], ["C", 0.5, 0.3333, 0.1265], ["C", 0.6667, 0.6667, 0.1265], ["C", 0.8333, 0.0, 0.1265], ["C", 0.6667, 0.1667, 0.1265], ["C", 0.8333, 0.5, 0.1265], ["C", 0.0, 0.8333, 0.1265], ["C", 0.0, 0.3333, 0.1265], ["Si", 0.1667, 0.6667, 0.1686], ["Si", 0.3333, 0.0, 0.1686], ["Si", 0.1667, 0.1667, 0.1686], ["Si", 0.3333, 0.5, 0.1686], ["Si", 0.5, 0.8333, 0.1686], ["Si", 0.5, 0.3333, 0.1686], ["Si", 0.6667, 0.6667, 0.1686], ["Si", 0.8333, 0.0, 0.1686], ["Si", 0.6667, 0.1667, 0.1686], ["Si", 0.8333, 0.5, 0.1686], ["Si", 0.0, 0.8333, 0.1686], ["Si", 0.0, 0.3333, 0.1686], ["C", 1.0, 0.5, 0.1825], ["C", 0.1667, 0.8333, 0.1825], ["C", 0.0, 0.0, 0.1825], ["C", 0.1667, 0.3333, 0.1825], ["C", 0.3333, 0.6667, 0.1825], ["C", 0.3333, 0.1667, 0.1825], ["C", 0.5, 0.5, 0.1825], ["C", 0.6667, 0.8333, 0.1825], ["C", 0.5, 1.0, 0.1825], ["C", 0.6667, 0.3333, 0.1825], ["C", 0.8333, 0.6667, 0.1825], ["C", 0.8333, 0.1667, 0.1825], ["Si", 1.0, 0.5, 0.2248], ["Si", 0.1667, 0.8333, 0.2248], ["Si", 0.0, 0.0, 0.2248], ["Si", 0.1667, 0.3333, 0.2248], ["Si", 0.3333, 0.6667, 0.2248], ["Si", 0.3333, 0.1667, 0.2248], ["Si", 0.5, 0.5, 0.2248], ["Si", 0.6667, 0.8333, 0.2248], ["Si", 0.5, 1.0, 0.2248], ["Si", 0.6667, 0.3333, 0.2248], ["Si", 0.8333, 0.6667, 0.2248], ["Si", 0.8333, 0.1667, 0.2248], ["C", 0.1667, 0.6667, 0.2389], ["C", 0.3333, 0.0, 0.2389], ["C", 0.1667, 0.1667, 0.2389], ["C", 0.3333, 0.5, 0.2389], ["C", 0.5, 0.8333, 0.2389], ["C", 0.5, 0.3333, 0.2389], ["C", 0.6667, 0.6667, 0.2389], ["C", 0.8333, 0.0, 0.2389], ["C", 0.6667, 0.1667, 0.2389], ["C", 0.8333, 0.5, 0.2389], ["C", 0.0, 0.8333, 0.2389], ["C", 0.0, 0.3333, 0.2389], ["H", 0.1667, 0.6667, 0.2628], ["H", 0.3333, 0.0, 0.2628], ["H", 0.1667, 0.1667, 0.2628], ["H", 0.3333, 0.5, 0.2628], ["H", 0.5, 0.8333, 0.2628], ["H", 0.5, 0.3333, 0.2628], ["H", 0.6667, 0.6667, 0.2628], ["H", 0.8333, 0.0, 0.2628], ["H", 0.6667, 0.1667, 0.2628], ["H", 0.8333, 0.5, 0.2628], ["H", 0.0, 0.8333, 0.2628], ["H", 0.0, 0.3333, 0.2628], ["N", 0.2084, 0.8531, 0.6543], ["Si", 0.4932, 0.64, 0.6662], ["O", 0.7161, 0.7496, 0.8561], ["N", 0.7327, 0.2267, 0.6977], ["O", 0.4969, 0.8043, 0.8634], ["O", 0.7835, 0.0013, 0.8768], ["Si", 0.141, 0.1515, 0.6609], ["O", 0.8119, 0.8262, 0.9135], ["N", 0.8288, 0.1732, 0.9568], ["N", 0.9929, 0.9822, 0.9625], ["Si", 0.8444, 0.4807, 0.8173], ["N", 0.5048, 0.2336, 0.917], ["Si", 0.163, 0.5347, 0.8312], ["O", 0.0965, 0.1681, 0.7929], ["O", 0.6798, 0.3343, 0.8196], ["Si", 0.3872, 0.1798, 0.7296], ["Si", 0.7961, 0.1339, 0.7165], ["O", 0.6718, 0.8155, 0.6502], ["Si", 0.603, 0.9571, 0.8811], ["Si", 0.9921, 0.7226, 0.8589], ["Si", 0.4039, 0.637, 0.8738], ["O", 0.8492, 0.5195, 0.7819], ["O", 0.7904, 0.3455, 0.906], ["O", 0.7911, 0.1414, 0.6453], ["O", 0.3972, 0.2682, 0.8], ["O", 0.0155, 0.5054, 0.6504], ["O", 0.1605, 0.3047, 0.6481], ["N", 0.8891, 0.8119, 0.8031], ["O", 0.6119, 0.801, 0.8051], ["Si", 0.3856, 0.652, 0.7289], ["O", 0.1513, 0.0217, 0.915], ["N", 0.0518, 0.4036, 0.9087], ["N", 0.9679, 0.4921, 0.7301], ["N", 0.998, 0.8884, 0.8684], ["O", 0.1279, 0.3251, 0.9625], ["O", 0.192, 0.1869, 0.8669], ["Si", 0.8312, 0.8393, 0.9492], ["Si", 0.7493, 0.6814, 0.8253], ["Si", 0.1646, 0.0293, 0.8792], ["O", 0.9431, 0.7109, 0.7305], ["N", 0.3047, 0.1633, 0.9622], ["O", 0.9289, 0.9532, 0.7423], ["Si", 0.1562, 0.0061, 0.9499], ["N", 0.2267, 0.1458, 0.7477], ["Si", 0.6681, 0.0012, 0.949], ["O", 0.6682, 0.5111, 0.6955], ["O", 0.4296, 0.6454, 0.7633], ["O", 0.3427, 0.3439, 0.9099], ["Si", 0.068, 0.1206, 0.7303], ["Si", 0.6733, 0.1725, 0.663], ["O", 0.463, 0.0995, 0.7482], ["Si", 0.0478, 0.2854, 0.803], ["Si", 0.0005, 0.3424, 0.9443], ["Si", 0.8456, 0.7844, 0.7274], ["O", 0.8852, 0.1711, 0.8151], ["N", 0.4814, 0.3033, 0.8588], ["Si", 0.4992, 0.9675, 0.748], ["N", 0.981, 0.4614, 0.8318], ["Dy", 0.8145, 0.9682, 0.7875], ["O", 0.193, 0.9954, 0.7998], ["N", 0.4966, 0.6248, 0.7039], ["Si", 0.0662, 0.4121, 0.7388], ["Si", 0.5384, 0.3597, 0.8224], ["O", 0.4854, 0.4479, 0.9604], ["Si", 0.8266, 0.9195, 0.6705], ["Si", 0.3505, 0.3349, 0.8736], ["Si", 0.6712, 0.3024, 0.9297], ["Si", 0.0625, 0.8289, 0.8016], ["Si", 0.5759, 0.5301, 0.7199], ["N", 0.6935, 0.8631, 0.9633], ["O", 0.5088, 0.5181, 0.6479], ["N", 0.9751, 0.2195, 0.7316], ["O", 0.0801, 0.4, 0.776], ["O", 0.0266, 0.6479, 0.887], ["O", 0.4158, 0.8262, 0.7243], ["O", 0.3775, 0.6953, 0.9634], ["N", 0.2211, 0.5226, 0.7203], ["O", 0.5368, 0.0098, 0.9668], ["O", 0.691, 0.668, 0.7427], ["Dy", 0.1886, 0.6543, 0.6796], ["O", 0.093, 0.7395, 0.7753], ["O", 0.2498, 0.7173, 0.9176], ["O", 0.4751, 0.3599, 0.732], ["O", 0.1127, 0.777, 0.8325], ["O", 0.6797, 0.0356, 0.7448], ["O", 0.823, 0.6921, 0.9632], ["O", 0.8426, 0.8093, 0.6924], ["O", 0.7875, 0.0075, 0.6945], ["O", 0.8483, 0.6434, 0.6483], ["O", 0.3072, 0.6567, 0.8139], ["O", 0.1698, 0.8691, 0.9633], ["Si", 0.4088, 0.3021, 0.9381], ["O", 0.43, 0.6327, 0.9091], ["Si", 0.9652, 0.6079, 0.755], ["Si", 0.1228, 0.5792, 0.8992], ["N", 0.8354, 0.5995, 0.8422], ["O", 0.2271, 0.5944, 0.8673], ["O", 0.3593, 0.0872, 0.6989], ["O", 0.9923, 0.4733, 0.9631], ["N", 0.5609, 0.9154, 0.9183], ["Si", 0.3371, 0.0255, 0.6645], ["Dy", 0.858, 0.2646, 0.8654], ["Dy", 0.8351, 0.4827, 0.684], ["O", 0.6797, 0.3434, 0.9639], ["O", 0.164, 0.3812, 0.829], ["O", 0.3149, 0.026, 0.8743], ["O", 0.5993, 0.532, 0.8146], ["N", 0.6062, 0.1097, 0.8707], ["N", 0.2895, 0.1437, 0.6483], ["Si", 0.4079, 0.7481, 0.9291], ["O", 0.4544, 0.8933, 0.7807], ["N", 0.3642, 0.6671, 0.6519], ["Si", 0.451, 0.7458, 0.7924], ["O", 0.1214, 0.1329, 0.6964], ["Si", 0.4833, 0.1627, 0.8785], ["Si", 0.832, 0.8706, 0.8784], ["Si", 0.2392, 0.151, 0.786], ["N", 0.5017, 0.0454, 0.6511], ["N", 0.9768, 0.0101, 0.6485], ["O", 0.3985, 0.4955, 0.8602], ["O", 0.692, 0.3247, 0.6471]]}, "definitions": "The barrier for holes is the channel's valence edge less the insulator's, and that for electrons is the insulator's conduction edge less the channel's. By our own rule, the glass's valence edge passes over one filled level for every 20 anions, which in oxides usually puts it 0.2 to 0.7 eV under the highest, and with nitrogen can put it further. Its conduction edge passes over up to as many empty levels that are spread over fewer than ten atoms.", "run_times": ["r²SCAN and HSE06 on the channel's crystal in our DFT code (8 atoms): 8 s on 16 vCPUs (Intel Xeon).", "melt, quench and vibrations of the glass with PET-MAD, 6 runs (116 atoms): 1,328 to 1,406 s each on 4 vCPUs (Intel Xeon).", "r²SCAN relaxation of the glass in our DFT code, 6 runs (116 atoms): 171 to 316 s each on 16 vCPUs (Intel Xeon).", "levels of the glass in our DFT code, once with HSE06 and twice with dielectric-dependent PBE0, 6 runs (116 atoms): 232 to 389 s each on 16 vCPUs (Intel Xeon).", "melt and quench of the insulator on the channel with PET-MAD, 10 runs (289 atoms): 1,387 to 4,582 s each on 16 vCPUs (AMD EPYC).", "r²SCAN relaxation of the stack in our DFT code, 10 runs (385 atoms): 155 to 353 s each on 16 vCPUs (Intel Xeon)."]}